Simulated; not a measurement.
{"formula": "CuZn2GaSe4", "space_group": "R3m", "property": "Bader charges", "method": {"name": "r²SCAN, with Bader's analysis of the density", "program": "our DFT code", "known_error": "In our tests on over 100 crystals, our DFT code's and VASP's mean charges of an element differed by 0.01 e in the median, and by about 0.3 e at most, in perchlorates, where our DFT code's match a calculation with all the electrons."}, "notes": ["Sites are numbered by element in the order of the structure's list, and are given only where an element's atoms differ by 0.05 e or more.", "A Bader charge is not an oxidation state: in a salt it's usually smaller, and in an alloy it also counts how the atoms share the space.", "Our own script averages the atoms' charges, and gives any maximum of the density on a bond between two like atoms of a non-metal or metalloid to those atoms.", "Electrons between the atoms, as in an electride, count as an atom's unless the density has a maximum there.", "The remaining notes are on the crystal's structure and ground state.", "r²SCAN puts Cu's and Ag's filled d levels too high, so such a compound's gap is typically 0.6 to 1.1 eV too narrow, and can close."], "caution": "The crystal's structure or ground state is in some doubt; see the notes after the results.", "values": {"mean_charges_e": {"Cu": 0.42, "Zn": 0.82, "Ga": 0.95, "Se": -0.75}, "charges_of_unlike_sites_e": {"Se1": -0.67, "Se2": -0.71, "Se3": -0.82, "Se4": -0.81}, "mean_basin_volumes_Å3": {"Cu": 15.5, "Zn": 14.7, "Ga": 16.5, "Se": 30.1}}, "structure": {"cell": {"a": 4.017, "c": 38.998}, "sites": [["Cu", "3a", 0, 0, 0], ["Zn", "3a", 0, 0, 0.2622], ["Zn", "3a", 0, 0, 0.5114], ["Ga", "3a", 0, 0, 0.7588], ["Se", "3a", 0, 0, 0.0683], ["Se", "3a", 0, 0, 0.3234], ["Se", "3a", 0, 0, 0.5723], ["Se", "3a", 0, 0, 0.8216]], "relaxed_in": "r²SCAN", "starting_structure": "a calculated one from the Alexandria database"}, "ground_state": {"method": "r²SCAN", "program": "our DFT code", "energy_above_hull_meV_per_atom": 107, "magnetic_order": "none"}, "notes_on_the_results": {"notes": ["The remaining notes are on the crystal's structure and ground state.", "Another structure of this formula, one from the Materials Project in space group I-42m, lies 103 meV per atom below the crystal."]}, "run_times": {"this_property": ["Our DFT code, r²SCAN single point with Bader charges (8 atoms, 675 k-points): 36 s on 4 vCPUs (AMD EPYC)."]}}